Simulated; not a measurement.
{"formula": "AgCuGa2Se4", "space_group": "I-4", "property": "point defect", "of": {"defect": "Cu on Ag's site"}, "method": {"name": "r²SCAN supercell at one k-point, searched from several starting structures in PBEsol, corrected for its size, and set against HSE06's band edges", "program": "VASP 6.6.1, with our DFT code for the band edges and the permittivity, and pydefect 0.10.1 for the correction"}, "notes": ["Charges from +2 to −2 were calculated, in a supercell of 48 atoms whose images lie 10.7 Å apart. There, at one mean-value k-point, away from Γ, VASP relaxed 14 defect structures with PBEsol, and then, with r²SCAN, the best at each charge that the defect held. A relaxation stops, often at its first step in the second functional, once it is predicted to gain under 4 meV more in the first or 8 meV in the second, and that gain is counted. One that runs out of steps may have up to 50 meV left. The size correction (after Kumagai and Oba) uses a static permittivity of 11.4 to 11.9 by axis.", "Where Cu has a partly filled d or f shell, its levels are less sure, since r²SCAN misplaces such a shell.", "An electron that might trap itself beside it wasn't sought. Only the nearest neighbours are listed, so longer bonds may be left out.", "The remaining notes are on the crystal's structure and ground state.", "r²SCAN puts Cu's and Ag's filled d levels too high, so such a compound's gap is typically 0.6 to 1.1 eV too narrow, and can close."], "values": {"host_band_gap_eV": 1.31, "stable_charges": [0], "transition_levels": [], "formation_energy_with_fermi_level_at_valence_band_top_eV": {"0": -0.03}, "formation_energy_with_fermi_level_in_mid_gap_eV": -0.03, "growth_for_these_energies": {"favours_the_defect": "most", "chemical_potentials_from_elements_at_0_K_eV": {"Cu": -0.13, "Ag": 0.0}, "in_equilibrium_with": ["the phases into which the crystal would decompose, in its place", "solid AgGaSe₂ from the Materials Project", "solid CuGaSe₂ from the Materials Project"]}}, "structure": {"cell": {"a": 5.785, "c": 11.144}, "sites": [["Ag", "2a", 0, 0, 0], ["Cu", "2c", 0, 0.5, 0.25], ["Ga", "2b", 0, 0, 0.5], ["Ga", "2d", 0, 0.5, 0.75], ["Se", "8g", 0.2352, 0.2361, 0.3682]], "relaxed_in": "r²SCAN", "starting_structure": "a calculated one from the Materials Project"}, "ground_state": {"method": "r²SCAN", "program": "our DFT code", "energy_above_hull_meV_per_atom": 11, "magnetic_order": "none"}, "notes_on_the_results": {"notes": ["Aligned by the mean electrostatic potential, HSE06's valence-band top lies 0.52 eV below r²SCAN's, and its conduction-band bottom 0.22 eV above r²SCAN's, whose gap is 0.56 eV with the supercell's settings. Unless it is said below, a deep level stays put while those edges move, so its depth changes by that edge's shift.", "The defect is neutral at every Fermi level, with no level in the gap.", "At a charge of 0, it has 4 Se at 2.45 Å, where Ag had 4 Se at 2.61 Å.", "These energies put the crystal 11 meV per atom above its competing phases of other formulas, which is within the functional's error, so it is taken as level with them, which narrows the chemical potentials' range or fixes them.", "When neutral it costs about nothing, so it mixes freely with the host."], "on_the_method": {"known_error": "This sort of defect wasn't checked systematically, but donors' levels deeper than 0.1 eV were 0.4 eV from measured ones on average, and anion vacancies' 0.6 eV; formation energies were 0.5 eV off for Schottky and Frenkel pairs, nearly all in halides, and a like calculation of neutral oxygen vacancies was 0.8 eV off."}}, "run_times": {"this_property": ["Our DFT code, r²SCAN single point (8 atoms, 4×4×4 k-mesh): 13 s on 4 vCPUs (Intel Xeon).", "Our DFT code, HSE06 single point with band energies (8 atoms, 75 k-points, bands at 1 k-point): 63 s on 16 vCPUs (Intel Xeon).", "Our DFT code, r²SCAN single point with band energies (8 atoms, 5×5×5 k-mesh, bands at 4 k-points): 13 s on 4 vCPUs (Intel Xeon).", "Our DFT code, r²SCAN DFPT Γ-point phonons, permittivity and Born charges with their ground state (8 atoms, 200 k-points, further k-points of its own for the field's response): 2.5 min on 16 vCPUs (AMD EPYC).", "pydefect, finite-size charge corrections, 11 runs: 1 to 2 s each on 4 vCPUs (AMD EPYC), summing to 20 s.", "Its runs, timed or not, include those on the perfect crystal, and any on an element, but not those behind its hull of competing phases."]}}